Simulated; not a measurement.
{"formula": "CaCu2Sn2", "space_group": "C2/m", "property": "Bader charges", "method": {"name": "r²SCAN, with Bader's analysis of the density", "program": "our DFT code", "known_error": "In our tests on over 100 crystals, our DFT code's and VASP's mean charges of an element differed by 0.01 e in the median, and by about 0.3 e at most, in perchlorates, where our DFT code's match a calculation with all the electrons."}, "notes": ["A Bader charge is not an oxidation state: in a salt it's usually smaller, and in an alloy it also counts how the atoms share the space.", "Our own script averages the atoms' charges, and gives any maximum of the density on a bond between two like atoms of a non-metal or metalloid to those atoms.", "Electrons between the atoms, as in an electride, count as an atom's unless the density has a maximum there.", "The values leave out spin–orbit coupling."], "caution": "The crystal's structure or ground state is in some doubt; see the notes after the results.", "structure": {"cell": {"a": 10.953, "b": 4.209, "c": 4.816, "beta": 108.06}, "sites": [["Ca", "2a", 0, 0, 0], ["Cu", "4i", 0.2609, 0, 0.8655], ["Sn", "4i", 0.3567, 0, 0.4318]], "relaxed_in": "r²SCAN", "starting_structure": "a calculated one from the Materials Project"}, "values": {"mean_charges_e": {"Ca": 1.42, "Cu": -0.44, "Sn": -0.27}, "mean_basin_volumes_Å3": {"Ca": 15.1, "Cu": 17.2, "Sn": 28.0}}, "ground_state": {"method": "r²SCAN", "program": "our DFT code", "energy_above_hull_meV_per_atom": 0, "magnetic_order": "none"}, "notes_on_the_results": {"notes": ["The remaining notes are on the crystal's structure and ground state.", "Learned potentials relaxed some other structures of this formula and put them higher, and DFT didn't calculate them, so one may still be lower."]}, "run_times": {"this_property": ["Our DFT code, r²SCAN single point with Bader charges (5 atoms, 864 k-points): 21 s on 4 vCPUs (AMD EPYC)."]}}